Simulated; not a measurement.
{"step": "Ni(CO)4* → Ni(CO)3* + CO*", "face": "NiSi₂(111)", "about": "Part of a network of reactions for the thermal atomic layer deposition of NiSi2 on itself. The slab was cut from the crystal at rev-vdW-DF2's lattice (a = 5.437 Å), and is 10.9 Å thick, with its lowest 50% of atoms held and Si outermost. In rev-vdW-DF2 it had the lowest surface energy of 18 endings of 9 low-index faces that aren't polar, each in its smallest cell, at chemical potentials midway between those of the film's equilibria with its two neighbouring solids. In rev-vdW-DF2's tests of this slab with Cl, CO and an adatom, a finer k-mesh than the energies' moved an energy of adsorption by up to 0.02 eV (2.5%), a wider cell (where the site was the same) by 0.009 eV (1.1%), and more held layers by 0.01 eV (1.2%), where the percentages are of those energies' mean size.", "method": "Plane-wave PAW DFT in our DFT code. rev-vdW-DF2 made the structures and vibrations, from starts that learned potentials proposed, and r²SCAN+rVV10, optB88-vdW and RPBE are single points on those structures. optB88-vdW is close kin to rev-vdW-DF2, so their agreement shows little, and RPBE has no dispersion, so it binds large fragments too weakly. A star marks what is adsorbed. Each fragment is alone in its cell on a clean face, where a film that grows is crowded and rough. Energies are electronic, with no zero-point energy unless they say so. The slab is Ni36Si72, with its lowest 54 atoms held, in a cell of 1.15 nm² by 30 Å, with a dipole correction. Its k-mesh is 2×2 shifted for structures and 3×3 shifted for energies, which are extrapolated from a Gaussian smearing of 0.2 eV. Each energy had a search for lower electronic states. rev-vdW-DF2's also tested for a magnet, and the other methods have spin only where it found one. Wavenumbers are with the slab held still, so by the reduced mass the stretch of a bond to one of its atoms is too low, by up to about half where that atom is much the lighter. Reactants and products are each at their lowest found, and apart, from runs that aren't among those timed here. For a metal complex that any cycle doses, a whole silane, H2, O2, O3 and N2O, that is only among the forms in which it lands from the gas. Free molecules and solids were relaxed in rev-vdW-DF2 too, in cells and meshes of their own, and each method has one cutoff for them and the slab. Atoms count as bonded within 1.22 times the sum of their covalent radii plus 0.1 Å, and hollows of different stacking aren't told apart.", "search": "The learned potential PET-MAD began 18 scans and 40 guesses with the bonds half made, and refined the lowest, which it also tried at 24 other places. Another learned potential climbed from 32 copies of the lowest tops. DFT tried 2 of the lowest paths, and a lower one may exist. Moves between sites and conformers are taken to be faster than the step. One calculator jumped between all these structures, which is the likely cause of any warning on its trajectory's energy.", "known_errors": ["Against 15 barriers of small molecules on Ru, Rh, Ir and NiAl, derived from measurements (three are those of functionals that match molecular beams, one of them RPBE), the mean absolute error was 0.41 eV (46% of the mean size) in rev-vdW-DF2, 0.50 (55%) in r²SCAN+rVV10, 0.35 (39%) in optB88-vdW and 0.16 (18%) in RPBE. On average rev-vdW-DF2 put the 7 from the gas 0.56 eV (77%) too low, the 5 splittings on the surface 0.29 eV (31%) too low and the 3 recombinations 0.28 eV (22%) too high. In rev-vdW-DF2, 29 differences between them of over 0.2 eV (0.87 on average) were 58% off, and 86% had the right sign. So rev-vdW-DF2 missed our pass mark (0.2 eV and 25%, with differences under 50% off and 85% right in sign). RPBE met it. Trends between faces are barely tested. No measured case had a halogen, a precursor or a large ligand, or was on Mo or a silicide.", "In all 26 whole reactions that were checked against tabulated enthalpies (of metal halides, carbonyls and RuO₄), all four methods put the way from the gaseous precursor to the film too far uphill, by a mean 1.6 to 1.9 eV a molecule (47% to 57% of the mean size). Their spread doesn't show this error, and how it's shared among the steps is unknown.", "A random 162 steps were searched again on PET-MAD alone, about three times as hard and from another seed. In rev-vdW-DF2 its top was over 0.1 eV lower (about 14% of a typical barrier) in 24, and that much higher in 11. Only 10 of the lower ones were converged saddles that lead to the products, and those were at most 0.5 eV lower.", "As a test of the program alone, VASP made r²SCAN+rVV10 single points on the same structures for 1099 steps of smaller fragments without spin. Its barriers differed from our DFT code's by a mean 0.004 eV (0.6% of their mean size), and by at most 0.03."], "outcome": "The top is a saddle that was converged on DFT's forces, with a negative curvature along its mode. DFT relaxations from its two sides gave the structures before and after it. Those could stop at 0.05 eV/Å, so either may be a shelf and no true minimum.", "top_above_the_reactants_eV": {"rev-vdW-DF2": 0.44, "r²SCAN+rVV10": 0.42, "optB88-vdW": 0.51, "RPBE": 0.98, "range": "0.56 eV, 95% of their mean size (0.09 eV without RPBE)"}, "top_above_the_free_molecule_eV": {"rev-vdW-DF2": 0.07, "r²SCAN+rVV10": -0.01, "optB88-vdW": 0.01, "RPBE": 1.18, "range": "1.19 eV, 375% of their mean size (0.08 eV without RPBE)", "signs": "too near zero to tell"}, "reaction_energy_eV": {"rev-vdW-DF2": -0.16, "r²SCAN+rVV10": -0.22, "optB88-vdW": -0.1, "RPBE": 0.28, "range": "0.50 eV, 263% of their mean size (0.12 eV without RPBE)", "signs": "differ, but only by RPBE's"}, "rates": {"about": "By transition-state theory, at kT/h over the highest in free energy of the top and the two sides, with no tunnelling, diffusion or count of equivalent paths. Where two fragments meet, a constant is per site, and is to be multiplied by both coverages. The adsorbate's atoms vibrate harmonically on a rigid slab, with imaginary modes and those under 50 cm⁻¹ raised to that, which understates the entropy of what is loosely bound.", "°C": [200, 300, 400], "forward": {"rev-vdW-DF2_zero_point_change_to_the_top_eV": -0.05, "rev-vdW-DF2_prefactor_over_the_top_at_300_°C_per_s": "3.5e+11", "log10_rate_constant_per_s": {"rev-vdW-DF2": [7.4, 8.1, 8.7], "r²SCAN+rVV10": [7.6, 8.3, 8.8], "optB88-vdW": [6.7, 7.5, 8.1], "RPBE": [1.6, 3.4, 4.6], "range": [6.0, 4.9, 4.2], "range_without_RPBE": [0.9, 0.8, 0.7]}}, "backward": {"rev-vdW-DF2_zero_point_change_to_the_top_eV": -0.02, "rev-vdW-DF2_prefactor_over_the_top_at_300_°C_per_s": "3.7e+11", "log10_rate_constant_per_s": {"rev-vdW-DF2": [5.4, 6.4, 7.2], "r²SCAN+rVV10": [5.0, 6.1, 6.9], "optB88-vdW": [5.3, 6.4, 7.1], "RPBE": [4.3, 5.6, 6.4], "range": [1.1, 0.8, 0.8], "range_without_RPBE": [0.4, 0.3, 0.3]}}, "from_the_gas": {"about": "Of an ideal gas that is trapped at every collision, and then either leaves or takes this step, on 15 sites a nm².", "collisions_per_site_and_s_at_10_Pa": [6200.0, 5600.0, 5200.0], "log10_chance_per_collision": {"rev-vdW-DF2": [-5.3, -5.1, -4.8], "r²SCAN+rVV10": [-4.5, -4.4, -4.3], "optB88-vdW": [-4.7, -4.6, -4.4], "RPBE": [-17.2, -14.8, -13.2], "range": [12.7, 10.4, 8.9], "range_without_RPBE": [0.8, 0.7, 0.5]}}}, "in_rev-vdW-DF2": {"apart": {"Ni(CO)4*": "no bond to the slab", "Ni(CO)3*": "Ni to 1 Ni and 3 Si", "CO*": "C to 1 Si"}, "along_the_path": {"before": {"eV_against_the_top_on_the_structures_mesh": -0.02, "parting_Ni1–C4_Å": 2.04, "bonded": "Ni to 1 Ni and 2 Si; C to 1 Si (×2)"}, "top": {"eV_against_the_top_on_the_structures_mesh": 0.0, "parting_Ni1–C4_Å": 2.29, "bonded": "Ni to 1 Ni and 2 Si; C to 1 Si (×2)"}, "after": {"eV_against_the_top_on_the_structures_mesh": -0.5, "parting_Ni1–C4_Å": 3.36, "bonded": "Ni to 1 Ni and 1 Si; C to 1 Si"}}, "at_the_top": {"bonds_to_the_slab_Å": {"Ni1–Ni(s)": [2.64], "Ni1–Si(s)": [2.71, 2.8], "C2–Si(s)": [1.99], "C4–Si(s)": [1.89]}, "own_bonds_Å": {"Ni1–C2": 1.99, "C2–O3": 1.18, "Ni1–C4": 2.29, "C4–O5": 1.17, "Ni1–C6": 1.8, "C6–O7": 1.15, "Ni1–C8": 1.8, "C8–O9": 1.15}, "bader_charge_e": -1.05, "bader_charges_e": {"Ni1": 0.45, "C2": 0.47, "O3": -1.05, "C4": 0.44, "O5": -1.05, "C6": 0.95, "O7": -1.09, "C8": 0.94, "O9": -1.09}, "work_function_eV": {"clean": 4.74, "with_it": 5.04}, "d_band_centre_of_the_bonded_atoms_when_clean_eV": -2.67, "largest_move_of_a_slab_atom_Å": 0.05, "wavenumbers_cm-1": "108i 33 37 45 66 72 78 85 99 121 187 239 291 302 317 335 351 375 417 440 449 466 486 1802 1833 2005 2034", "structure_Å": "Ni1 0.00 0.00 1.86; C2 -1.98 -0.19 1.95; O3 -2.76 -0.10 2.82; C4 2.26 -0.41 1.86; O5 2.92 -0.38 2.82; C6 0.08 -1.63 2.62; O7 0.10 -2.56 3.29; C8 0.24 1.45 2.90; O9 0.39 2.30 3.65; Ni(s) 0.07 0.38 -0.75; Si(s) 1.98 -0.68 0.01; Si(s) -1.87 -0.66 0.02"}}, "notes": ["Ni(CO)4* is taken as it lands from the gas, with no full bond from its Ni to the slab. A form with one may be much lower, and may be the one in which it lands on another face.", "In RPBE the reactant lies above the free molecule at this structure, so that method's rates here mean little."], "run_times": ["a search for a fragment's poses with the learned potential PET-MAD (117 atoms): 2,075 s on 16 vCPUs (Intel Xeon).", "a search for a step's saddles with the learned potential PET-MAD (117 atoms): 3,705 s on 16 vCPUs (AMD EPYC).", "rev-vdW-DF2 search for a saddle and its ends in our DFT code, with the learned potential PET-MAD choosing the steps, 2 runs (117 atoms): 508 to 1,188 s each on 16 vCPUs (AMD EPYC).", "rev-vdW-DF2 relaxation of a slab in our DFT code (108 atoms): 33 s on 16 vCPUs (AMD EPYC).", "rev-vdW-DF2 single point on a slab in our DFT code, with a search for lower electronic states, 3 runs (108 to 117 atoms): 26 to 335 s each on 16 vCPUs (AMD EPYC).", "r²SCAN+rVV10 single point on a slab in our DFT code, with a search for lower electronic states, 2 runs (108 to 117 atoms): 154 to 169 s each on 16 vCPUs (AMD EPYC).", "optB88-vdW single point on a slab in our DFT code, with a search for lower electronic states, 2 runs (108 to 117 atoms): 47 to 56 s each on 16 vCPUs (AMD EPYC).", "RPBE single point on a slab in our DFT code, with a search for lower electronic states, 2 runs (108 to 117 atoms): 34 to 61 s each on 16 vCPUs (AMD EPYC).", "searches for saddles and their ends with a learned potential, and not DFT (117 atoms): 43 s on one shared H100.", "rev-vdW-DF2 force constants of an adsorbate by finite differences in our DFT code, 2 runs (117 atoms): 590 to 635 s each on 16 vCPUs (AMD EPYC)."]}